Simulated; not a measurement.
{"molecule": "EtSH", "what": "The cross section and rate for the ionisation of ethanethiol by electrons, with its polarisability, in the gas", "formula": "C2H6S", "smiles": "CCS", "about": "Each species is calculated as one molecule in vacuum, in its lowest form found. Molecules are chosen to fill series, and some have never been made.", "series": ["The ions of the thiols RSH, in the gas"], "method": {"structure": "The lowest form found of the neutral, a singlet, from starts that the learned potential OrbMol-v2 proposed. It was relaxed in ωB97X-D3(BJ), in PySCF.", "cross_section": "The binary-encounter-Bethe (BEB) model of Kim and Rudd (Phys. Rev. A 50, 3954), a formula with no fitted constant, on the binding and kinetic energies of Hartree–Fock orbitals from PySCF 2.15.1. Those are in def2-TZVP. The level with the largest share (96%) of the orbital that ωB97X-D3(BJ)'s ion lacks is moved to ωB97M-V's vertical ionisation energy, as is any that lies above that, and the others keep Hartree–Fock's energies, which are often too deep. The rates depend strongly on those levels, so they're rougher than the peak. It's the total over all the ions that a collision gives, but leaves out excitation followed by autoionisation. Orbitals of like energies are listed together. Atoms beyond Ne have that basis uncontracted, and SBKJC core potentials, after Huo and Kim (Chem. Phys. Lett. 319, 576). Ionisation from those cores is left out.", "on_G₀W₀'s_levels": "The same sum, on ωB97X-D3(BJ)'s orbitals in that basis, with their binding energies from PySCF's G₀W₀ (density-fitted, by analytic continuation), and with no level moved. Each estimates a band of the photoelectron spectrum, without spin–orbit coupling, though beyond about 20 eV a real band often breaks up into satellites. Levels that DFT puts deeper than 40 eV only keep DFT's energies, and are marked so. A level's make-up is Löwdin's, in the free atoms' orbitals.", "dipole_and_polarisability": "ωB97M-V without its VV10 term, in PySCF, with all electrons in x2c-TZVPPall and diffuse functions. The polarisability is the electronic part alone, from the dipole in small static fields."}, "checks_against_measurements": ["On 13 measured peak cross sections of main-group molecules (etchants, CO2 and halides of Si, Ga, Ge and Sn), BEB on Hartree–Fock's levels is off by a mean of 1.54 Å² (20.6%), and it misses the limits that were set beforehand (20% in values, 50% in their differences, and 85% of those with the right sign). Its mean signed error is -9.8%, and its largest is 3.71 Å². Its differences between related molecules are 38% off, and 10 of the 11 that are clearly not zero have the right sign. On those 13, BEB on G₀W₀'s levels is off by 22.7%, and misses the limits too. On 7 more (alcohols, oxides of nitrogen and C2H2), which are too few to judge, the two are off by 12.5% and 20.6%, or 16.1% and 19.5% with a rough value for SiMe4.", "The rates, and the cross sections away from the peak, aren't checked.", "On 240 measured photoelectron bands up to 20 eV, of 50 small closed-shell molecules with no metal (matched in order), G₀W₀ is off by a mean of 0.24 eV (1.6%) and at most 1.0 eV, which passes the limit of 3% that was set beforehand. On 58 measured first bands of closed shells, many with heavy atoms, G₀W₀ is off by a mean of 0.15 eV (1.3%) and at most 0.5 eV, which passes the limit of 3% that was set beforehand. Radicals' aren't checked.", "On 16 measured polarisabilities (of hydrides, halides, three metallocenes and OsO4), ωB97M-V is off by a mean of 0.31 Å³ (3.6%), which passes the limit of 6% that was set beforehand, as do its trends. It had no case like this one, so this counts as unchecked."], "vertical_ionisation_energy_eV": {"ωB97M-V": 9.27, "PBE0-D3(BJ)": 9.15, "r²SCAN-D4": 9.09, "B2GP-PLYP-D3(BJ)": 9.2, "CCSD(T)": 9.32}, "Hartree–Fock_orbitals_[binding_eV,kinetic_eV,electrons]": [[9.6, 20.6, 2, "moved to the ionisation energy"], [12.1, 24.3, 2], [13.5, 27.4, 2], [14.2, 27.4, 2], [15.1, 27.7, 2], [16.1, 25.2, 2], [17.3, 23.3, 2], [22.3, 29.2, 2], [25.6, 23.9, 2], [29.2, 28.3, 2], [305.9, 435.9, 4]], "BEB_cross_section_Å²": {"10 eV": 0.148, "12 eV": 0.562, "15 eV": 1.51, "20 eV": 3.68, "30 eV": 6.73, "50 eV": 9.15, "70 eV": 9.54, "100 eV": 9.13, "200 eV": 7.05, "500 eV": 4.04, "1000 eV": 2.42}, "its_peak": {"eV": 69, "Å²": 9.54}, "BEB_rate_coefficient_for_Maxwellian_electrons_m³_per_s": {"kT = 2 eV": {"value": 3e-16, "with_the_methods'_highest_and_lowest_ionisation_energies": [2.9e-16, 3.3e-16]}, "kT = 3 eV": {"value": 2.2e-15, "with_the_methods'_highest_and_lowest_ionisation_energies": [2.2e-15, 2.3e-15]}, "kT = 5 eV": {"value": 1.4e-14, "with_the_methods'_highest_and_lowest_ionisation_energies": [1.3e-14, 1.4e-14]}, "kT = 10 eV": {"value": 6.8e-14, "with_the_methods'_highest_and_lowest_ionisation_energies": [6.8e-14, 7e-14]}}, "on_G₀W₀'s_levels": {"G₀W₀_levels_[binding_eV,kinetic_eV,electrons,make-up]": [[9.3, 21.0, 2, "92% S 3p"], [11.8, 24.9, 2, "54% S 3p, 22% C 2p"], [13.0, 28.3, 2, "45% C 2p, 43% H 1s"], [13.6, 27.9, 2, "51% C 2p, 33% H 1s"], [14.3, 27.8, 2, "54% C 2p, 21% S 3p"], [15.2, 25.5, 2, "58% C 2p, 26% H 1s"], [16.3, 23.4, 2, "58% C 2p, 28% H 1s"], [20.2, 30.5, 2, "35% H 1s, 28% C 2s"], [22.5, 25.1, 2, "33% S 3s, 25% C 2s"], [25.4, 27.6, 2, "46% C 2s, 22% H 1s"], [279.9, 435.5, 4, "99% C 1s", "DFT's"]], "BEB_cross_section_Å²": {"10 eV": 0.127, "12 eV": 0.549, "15 eV": 1.67, "20 eV": 4.06, "30 eV": 7.44, "50 eV": 9.95, "70 eV": 10.3, "100 eV": 9.82, "200 eV": 7.54, "500 eV": 4.3, "1000 eV": 2.58}, "its_peak": {"eV": 68, "Å²": 10.3}, "BEB_rate_coefficient_for_Maxwellian_electrons_m³_per_s": {"kT = 2 eV": 3.1e-16, "kT = 3 eV": 2.4e-15, "kT = 5 eV": 1.5e-14, "kT = 10 eV": 7.5e-14}, "agreement": "Its first level, at 9.35 eV, is 1% above ωB97M-V's vertical ionisation energy. Its peak is 8% above that on Hartree–Fock's levels, and its rate at kT = 3 eV is 7% above theirs."}, "in_ωB97M-V": {"dipole_moment_D": 1.61, "mean_polarisability_Å³": 7.36}, "atoms_in_ωB97X-D3(BJ)_Å": "C 0.000 0.000 0.000; C 0.599 1.083 0.886; S 0.649 0.639 2.644; H 0.034 0.301 -1.052; H 0.547 -0.938 0.113; H -1.044 -0.185 0.265; H 0.069 2.030 0.771; H 1.643 1.264 0.622; H -0.673 0.509 2.811", "run_times": ["ωB97X-D3(BJ) relaxations of a neutral species, with its vibrations, and its single points in four functionals and with spin–orbit coupling, and its ions at that structure, its Hartree–Fock orbitals and its dipole in small fields, in PySCF (9 atoms): 183 s on 4 vCPUs (AMD EPYC).", "ωB97X-D3(BJ) single points of a neutral and its cation, with the neutral's Hartree–Fock orbitals and G0W0 levels, in PySCF (9 atoms): 30 s on 4 vCPUs (AMD EPYC)."]}